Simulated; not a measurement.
{"formula": "RbK2AgF4", "space_group": "Cmcm", "property": "relaxed structure and formation energy", "method": {"name": "r²SCAN", "program": "dft", "known_error": "On oxides and halides in our tests, it missed measured formation enthalpies by 0.07 eV per atom and volumes by 1% on average. Its competing phases and elements may have used any of our builds. Put on one zero, their energies agreed within 0.13 meV per atom in nine of ten, but about one magnetic run in fifty ended in another state."}, "notes": ["A learned potential took the relaxation's first steps, and DFT finished it. No distortion of lower symmetry was looked for, except any that an order of spins or orbitals brings, so the crystal may be unstable against one.", "The hull is built from a list of measured and predicted phases of these elements, in the same method. Most of those were relaxed by a learned potential and then loosely by DFT, which in a few left the potential's cell as it was.", "In our tests the cohesive energies of 22 transition metals missed by 0.4 eV per atom on average, and a compound carries its elements' errors in proportion.", "A label such as F1 counts that element's sites, in the structure's order.", "The formation energy is relative to bcc Rb, bcc K, fcc Ag and F₂ molecules.", "Our list of phases has no other structure of this formula, so none was compared.", "r²SCAN puts Cu's and Ag's filled d levels too high, so such a compound's gap is typically 1 to 2 eV too narrow, and can close."], "structure": {"cell": {"a": 3.806, "b": 12.881, "c": 12.827}, "sites": [["Rb", "4c", 0, 0.1279, 0.25], ["K", "8f", 0, 0.3722, 0.0426], ["Ag", "4c", 0, 0.865, 0.25], ["F", "4a", 0, 0, 0], ["F", "4c", 0, 0.4649, 0.25], ["F", "8f", 0, 0.2585, 0.6222]], "relaxed_in": "r²SCAN", "before_relaxation": {"source": "a calculated one from the Alexandria database", "space_group": "Cmcm", "cell": {"a": 3.85, "b": 13.118, "c": 13.311}, "sites": [["Rb", "4c", 0, 0.1282, 0.25], ["K", "8f", 0, 0.3717, 0.04], ["Ag", "4c", 0, 0.864, 0.25], ["F", "4a", 0, 0, 0], ["F", "4c", 0, 0.4638, 0.25], ["F", "8f", 0, 0.2586, 0.6226]]}}, "values": {"formation_energy_eV_per_atom": -2.426, "energy_above_hull_meV_per_atom": 58, "cohesive_energy_eV_per_atom": 3.53, "band_gap_eV": 3.16, "gap_is_direct": true, "least_direct_gap_eV": 3.16, "density_g_per_cm3": 3.67, "volume_Å3_per_atom": 19.65, "magnetic_order": "none", "dimensions_of_bonding": 3, "is_polar": false, "nearest_neighbours_Å": {"Ag–F": 2.28, "K–F": 2.57, "Rb–F": 2.83}, "neighbours": {"Rb": "8 F (2 at 2.83, 4 at 2.91 and 2 at 3.61 Å) and 3 Ag (1 at 3.39 and 2 at 3.60 Å)", "K": "6 F (3 at 2.57, 2 at 2.74 and 1 at 2.92 Å) [KF₆ octahedron, uneven bonds, angles 85 to 101°]", "Ag": "4 F (2 at 2.28 and 2 at 2.30 Å) [AgF₄ tetrahedron, angles 92 to 113°]", "F1": "4 K at 2.57 Å and 2 Rb at 3.61 Å", "F2": "2 Ag at 2.30 Å (112° apart), 2 Rb at 2.83 Å and 2 K at 2.92 Å", "F3": "1 Ag at 2.28 Å, 3 K (1 at 2.57 and 2 at 2.74 Å) and 2 Rb at 2.91 Å"}, "shortest_distances_of_other_pairs_Å": {"K–Ag": 3.27, "K–K": 3.47, "Rb–Rb": 3.81, "Ag–Ag": 3.81}, "lowest_mixture_of_other_formulas": [{"formula": "KF", "space_group": "Fm-3m", "share_of_atoms": 0.45, "formation_energy_eV_per_atom": -2.929, "structure_is_from": "the Materials Project"}, {"formula": "KAg4F4", "space_group": "I4/m", "share_of_atoms": 0.225, "formation_energy_eV_per_atom": -1.479, "structure_is_from": "our own calculations"}, {"formula": "RbF", "space_group": "Fm-3m", "share_of_atoms": 0.2, "formation_energy_eV_per_atom": -2.87, "structure_is_from": "the Materials Project"}, {"formula": "RbAgF3", "space_group": "I4/mcm", "share_of_atoms": 0.125, "formation_energy_eV_per_atom": -2.067, "structure_is_from": "the Materials Project"}], "energy_above_that_mixture_meV_per_atom": 58}, "notes_on_the_results": {"notes": ["Through its 4 F, Ag shares corners with 2 Ag (Ag–F–Ag 112°). That count leaves out Rb and K.", "No moments survive from a start with parallel spins.", "The band gap is direct, at Γ. The valence bands are as high at the zone-boundary point k = (0, 1, 0), to within 0.01 eV. Here k is in the reciprocal axes of the conventional cell."]}, "run_times": {"relaxation_and_ground_state": ["The learned potential PET-MAD, first guess at the structure, which DFT may not use (16 atoms): 10 s on 4 vCPUs (AMD EPYC).", "r²SCAN single point, 2 runs (16 atoms): 26 s (40 k-points, spin-polarised) and 30 s (180 k-points) on 4 vCPUs (Intel Xeon).", "r²SCAN relaxation (16 atoms, 40 k-points, 5 steps): 27 s on 4 vCPUs (Intel Xeon).", "r²SCAN single point with band energies (16 atoms, 40 k-points, bands at 50 k-points): 12 s on 16 vCPUs (Intel Xeon).", "r²SCAN single point with band energies (16 atoms, 40 k-points, bands at 8 k-points): 18 s on 4 vCPUs (Intel Xeon).", "Together these used 11 vCPU-minutes."]}}